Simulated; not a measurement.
{"subject": "A step of wet etching: the Si–C bond of Si(OSiH₃)₂(OH)–CH₃, attacked in water by H₂SO₅, as an oxidant, with 3 further water molecules", "context": "The cluster is a free molecule that stands for one site of a low-k organosilicate, with no lattice to hold it. The etchant is met in sulfuric acid with H₂O₂. Clusters and etchants are crossed systematically, so this needn't be a workable etch, and one step's rate isn't a film's etch rate.", "cluster_smiles": "O[Si:1](O[SiH3])(O[SiH3])[CH3:2]", "etchant_smiles": "[OH:3][O:4]S(O)(=O)=O", "numbered_atoms": "1 is the centre, 2 leaves it, and 3 or an atom like it attacks, and parts from 4. Protons on N, O, S and halogens are free to move, so the names are of the starting forms.", "total_charge": 0, "method": {"search": "A learned potential (OrbMol-v2), with a correction for the solvent that we fitted to DFT, searched at random for the complexes, intermediates and saddles, with protons passing directly or by way of the other molecules. It kept only paths on which the named etchant breaks the named bond, though a water may bind the centre too, and which leave the cluster's other bonds whole. So an attack by another of the molecules, on another bond or on a capping group may be faster. Most of that search ran on a quicker network that we taught to copy the potential, which then refined the lowest. All structures are closed shells, so no path by way of radicals, or of the solid's own electrons and holes, was searched.", "structures_and_vibrations": "B3LYP-D4 in PySCF, in a C-PCM continuum of water with SMD's radii (but at least 2 Å for metals), then converged the lowest candidates, followed each saddle downhill to both its ends by relaxations in short steps, and gave the vibrations, by differences of its forces. Its basis is def2-SVP on H to F, and def2-TZVP on heavier atoms without the main groups' f functions, with diffuse functions on N, chalcogens and halogens. Every structure, vibration and energy here is from DFT or beyond. ", "energies": "Final energies are single points by PySCF, in the def2-TZVPD basis with density fitting, in SMD's continuum of water at 25 °C, with SMD18's radii for Br and I and at least 2 Å for each metal. Elements past Kr have def2's scalar-relativistic core potentials, and there is no other relativity, no spin–orbit coupling and no counterpoise correction. The second continuum is C-PCM, with 1.2 times the van der Waals radii (1.32 Å for H, and at least 2.4 Å for metals) and no surface tensions. The values in a vacuum are on the same structures. There most ions with two or more negative charges don't bind their last electrons, which only the basis holds in. CCSD(T) is a composite estimate of its basis limit in a vacuum, with ωB97M-V's solvation energy added: Hartree–Fock in quadruple zeta, MP2's correlation extrapolated from triple and quadruple zeta (both by PySCF), and Psi4's DLPNO-CCSD(T) less its local MP2 in triple zeta, with its normal cut-offs, but for a tight one on pairs and looser ones on triples. The bases are jun-cc-pV(n+d)Z for H, B to F and Al to Cl, cc-pwCVnZ for the d block, and aug-cc-pwCVnZ less its highest diffuse shell for the heavier p block, with core potentials from Cu on. The d block's outer cores and the heavier p block's d shells are correlated, and other cores are frozen. On 14 small reactions of ours, the local approximation was 0.014 eV (0.6% of their mean size) from canonical CCSD(T) on average, and at most 0.04 eV (3%), and bound every complex a little too weakly.", "charges_and_bond_orders": "Charges, Wiberg's bond orders (both in intrinsic atomic orbitals) and frontier levels are ωB97M-V's in SMD. Atoms are numbered by their lines in that point's own structure, and angles are in degrees.", "free_energies": "A free energy adds to each method's energy the zero-point and thermal terms of a rigid rotor and harmonic oscillator, with Grimme's free-rotor entropy for soft modes, at 1 mol/L. Each state is the lowest arrangement that was found for it, with no symmetry number or entropy of conformers, so values are for one bond. Changes of conformer and of hydrogen bonds, the moves of protons away from an intermediate's centre or within the reactants' and products' complexes, and a metal's uptake of water are all taken to be fast.", "barriers_and_rates": "The barrier is the largest rise in free energy along the path, from the separate reactants, their complex, or any intermediate that is reached before that rise's top. B3LYP-D4, with estimated thermal terms, judges which minima off the path are so reached. But where such a minimum seemed deep enough to raise the barrier, and its way in lay within about 30 kJ/mol of that top, ωB97M-V at 25 °C settles it for all methods. Every method's barrier is along the path that is lowest by ωB97M-V, which needn't be its own lowest. Rates are Eyring's, with no tunnelling or recrossing. The continuum is that of pure water at 25 °C at every temperature, which is a rough stand-in for a hot or concentrated bath, and its own entropy is counted in the energy. Bringing molecules together costs a gas's entropy here, so a barrier from the separate reactants probably grows too fast with temperature, by roughly 15 kJ/mol in 100 K, and these rates give no reliable activation energy."}, "known_errors": "These calculations missed their check against measurements, in every method. On 31 measured rates of molecules in water, ωB97M-V's barriers are 13 kJ/mol (17%) off on average, which is over a hundredfold in rate. It orders 49 of 53 clearly different pairs of molecules' rates rightly, but its differences are about as far off as the measured ones are large. Against 19 etch rates of Si, Ge and their compounds, each taken as one site's barrier, it's 27 kJ/mol (30%) off, and orders only 16 of 21 clear pairs rightly, so it doesn't predict selectivities. Its 22 activation energies are 30 kJ/mol (51%) too low on average. No molecule tested an oxidation, fluoride's attack on Si, or any bond of Si or Ge but Si–O, and nothing tested HfO₂, ZrO₂, a low-k film or any III–V compound but AlN. In our oxidations by peroxides, ωB97M-V is on average 14 kJ/mol (about 12% of the barrier) above CCSD(T) at 100 highest saddles whose O–O is over 1.7 Å, by up to 49, but on average level with it at 292 shorter ones. So a barrier with a long O–O is probably too high, and its choice between two mechanisms with unlike O–O lengths is unreliable. The products' complex is the lowest oxidised form that was found, which may lie further steps beyond the last saddle. In our own tests, three new searches in place of the one, with an earlier and less thorough way of following them up, moved 102 barriers by 4 kJ/mol (6%) on average, 13 of them by over 10, and by at most 26. Converging and vibrating the structures again in a triple-zeta basis on every atom moved 21 smaller cases' barriers by 1.2 kJ/mol (1.4%) on average, and by at most 4. The forces leave out the grid's response. Adding it, on a finer grid, moved 34 structures' free energies by 0.3 kJ/mol on average (0.4% of a typical barrier), and by at most 3.", "separate_reactants": {"about": "The zero of every level is the cluster alone at 1 mol/L, and the etchant together with its waters at 1 mol/L, each in the continuum. That leaves out the coming together of HSO₅⁻ and H₃O⁺ from a dilute bath, whose free energy is +20 kJ/mol by ωB97M-V at 1 mol/L, from three waters round each.", "cluster": {"centre": "Si2", "centre's_charge": 1.85, "centre's_neighbours": [{"atoms": "Si2–C1", "group": "CH₃, which leaves", "length_ang": 1.836, "bond_order": 0.81, "charge": -0.94}, {"atoms": "Si2–O3", "group": "OH", "length_ang": 1.646, "bond_order": 0.76, "charge": -0.91, "hydrogen_bonds_accepted": 0, "angle_from_the_leaving_atom": 108}, {"atoms": "Si2–O4", "group": "O(Si)", "length_ang": 1.638, "bond_order": 0.72, "charge": -1.02, "hydrogen_bonds_accepted": 0, "angle_from_the_leaving_atom": 112}, {"atoms": "Si2–O6", "group": "O(Si)", "length_ang": 1.639, "bond_order": 0.72, "charge": -1.02, "hydrogen_bonds_accepted": 0, "angle_from_the_leaving_atom": 110}], "highest_filled_eV": -10.955, "lowest_empty_eV": 0.766, "imaginary_modes_counted_as_real_per_cm": ["15i"]}, "etchant_with_its_waters": {"molecules": "HSO₅⁻ + H₃O⁺ + 2 H₂O", "highest_filled_eV": -10.793}}, "mechanism": "oxidation in several steps", "lowest_path_found": [{"point": "the reactants' complex", "molecules": "Si₃CH₁₀O₃ + HSO₅⁻ + H₃O⁺ + 2 H₂O", "free_energy_at_25_C_kJ_per_mol": {"ωB97M-V": 20.4, "PBE0-D3(BJ)": 16.6, "r²SCAN-D4": 16.2, "LC-ωPBE-D3(BJ)": 17.7, "ωB97M-V in C-PCM": 19.4}, "energy_without_thermal_terms_by_ωB97M-V_kJ_per_mol": -41.7, "centre": "Si2", "centre's_charge": 1.85, "centre's_neighbours": [{"atoms": "Si2–C7", "group": "CH₃, which leaves", "length_ang": 1.837, "bond_order": 0.81, "charge": -0.94}, {"atoms": "Si2–O1", "group": "OH", "length_ang": 1.658, "bond_order": 0.71, "charge": -0.88, "hydrogen_bonds_accepted": 1, "angle_from_the_leaving_atom": 109}, {"atoms": "Si2–O3", "group": "O(Si)", "length_ang": 1.631, "bond_order": 0.73, "charge": -1.01, "hydrogen_bonds_accepted": 0, "angle_from_the_leaving_atom": 111}, {"atoms": "Si2–O5", "group": "O(Si)", "length_ang": 1.632, "bond_order": 0.74, "charge": -1.01, "hydrogen_bonds_accepted": 0, "angle_from_the_leaving_atom": 112}], "imaginary_modes_counted_as_real_per_cm": ["25i"]}, {"point": "saddle 1", "what": "Between the two ends of its descents, Si2–O8 forms and H31 moves from O8 to O16.", "unstable_mode_per_cm": "313i", "that_mode_mostly_changes": ["O8–H31", "O16–H31"], "free_energy_at_25_C_kJ_per_mol": {"ωB97M-V": 81.7, "PBE0-D3(BJ)": 80.2, "r²SCAN-D4": 71.2, "LC-ωPBE-D3(BJ)": 79.9, "ωB97M-V in C-PCM": 79.6}, "energy_without_thermal_terms_by_ωB97M-V_kJ_per_mol": 27.2, "centre": "Si2", "centre's_charge": 1.79, "centre's_neighbours": [{"atoms": "Si2–C7", "group": "CH₃, which leaves", "length_ang": 1.855, "bond_order": 0.81, "charge": -0.91}, {"atoms": "Si2–O1", "group": "OH₂", "length_ang": 1.739, "bond_order": 0.56, "charge": -0.7, "hydrogen_bonds_accepted": 0, "angle_from_the_leaving_atom": 119}, {"atoms": "Si2–O3", "group": "O(Si)", "length_ang": 1.638, "bond_order": 0.73, "charge": -1.0, "hydrogen_bonds_accepted": 0, "angle_from_the_leaving_atom": 123}, {"atoms": "Si2–O5", "group": "O(Si)", "length_ang": 1.691, "bond_order": 0.63, "charge": -1.04, "hydrogen_bonds_accepted": 0, "angle_from_the_leaving_atom": 99}, {"atoms": "Si2–O8", "group": "O(O)", "length_ang": 2.07, "bond_order": 0.31, "charge": -0.45, "hydrogen_bonds_accepted": 1, "angle_from_the_leaving_atom": 84}], "other_changing_bonds": [{"atoms": "O8–H31", "length_ang": 1.274, "bond_order": 0.36}, {"atoms": "O16–H31", "length_ang": 1.15, "bond_order": 0.48}]}, {"point": "intermediate 1", "what": "an adduct", "molecules": "Si₃CH₁₁SO₈⁻ + H₃O⁺ + 2 H₂O", "free_energy_at_25_C_kJ_per_mol": {"ωB97M-V": 74.3, "PBE0-D3(BJ)": 78.3, "r²SCAN-D4": 71.4, "LC-ωPBE-D3(BJ)": 74.2, "ωB97M-V in C-PCM": 78.4}, "energy_without_thermal_terms_by_ωB97M-V_kJ_per_mol": 15.7, "centre": "Si2", "centre's_charge": 1.77, "centre's_neighbours": [{"atoms": "Si2–C7", "group": "CH₃, which leaves", "length_ang": 1.853, "bond_order": 0.82, "charge": -0.91}, {"atoms": "Si2–O1", "group": "OH₂", "length_ang": 2.115, "bond_order": 0.28, "charge": -0.71, "hydrogen_bonds_accepted": 0, "angle_from_the_leaving_atom": 85}, {"atoms": "Si2–O3", "group": "O(Si)", "length_ang": 1.631, "bond_order": 0.74, "charge": -1.0, "hydrogen_bonds_accepted": 0, "angle_from_the_leaving_atom": 120}, {"atoms": "Si2–O5", "group": "O(Si)", "length_ang": 1.636, "bond_order": 0.72, "charge": -1.01, "hydrogen_bonds_accepted": 0, "angle_from_the_leaving_atom": 122}, {"atoms": "Si2–O8", "group": "O(O)", "length_ang": 1.811, "bond_order": 0.49, "charge": -0.49, "hydrogen_bonds_accepted": 1, "angle_from_the_leaving_atom": 91}]}, {"point": "saddle 2", "what": "Between the two ends of its descents, C7–O8 forms, Si2–C7 breaks, O8–O9 breaks, H17 moves from O1 to O14 and H29 moves from O14 to O12.", "unstable_mode_per_cm": "510i", "that_mode_mostly_changes": ["O8–O9", "C7–O8"], "free_energy_at_25_C_kJ_per_mol": {"ωB97M-V": 173.6, "PBE0-D3(BJ)": 147.7, "r²SCAN-D4": 110.2, "LC-ωPBE-D3(BJ)": 191.6, "ωB97M-V in C-PCM": 174.6}, "energy_without_thermal_terms_by_ωB97M-V_kJ_per_mol": 105.1, "centre": "Si2", "centre's_charge": 1.81, "centre's_neighbours": [{"atoms": "Si2–C7", "group": "CH₃, which leaves", "length_ang": 2.015, "bond_order": 0.53, "charge": -0.77}, {"atoms": "Si2–O1", "group": "OH₂", "length_ang": 1.84, "bond_order": 0.45, "charge": -0.69, "hydrogen_bonds_accepted": 0, "angle_from_the_leaving_atom": 166}, {"atoms": "Si2–O3", "group": "O(Si)", "length_ang": 1.672, "bond_order": 0.64, "charge": -1.0, "hydrogen_bonds_accepted": 1, "angle_from_the_leaving_atom": 96}, {"atoms": "Si2–O5", "group": "O(Si)", "length_ang": 1.641, "bond_order": 0.7, "charge": -1.01, "hydrogen_bonds_accepted": 0, "angle_from_the_leaving_atom": 96}, {"atoms": "Si2–O8", "group": "O(O)", "length_ang": 1.665, "bond_order": 0.71, "charge": -0.52, "hydrogen_bonds_accepted": 0, "angle_from_the_leaving_atom": 74}], "other_changing_bonds": [{"atoms": "O1–H17", "length_ang": 1.042, "bond_order": 0.61}, {"atoms": "C7–O8", "length_ang": 2.228, "bond_order": 0.26}, {"atoms": "O8–O9", "length_ang": 1.746, "bond_order": 0.62}, {"atoms": "O14–H17", "length_ang": 1.486, "bond_order": 0.21}]}, {"point": "the products' complex", "molecules": "Si₃CH₁₀O₄ + HSO₄⁻ + H₃O⁺ + 2 H₂O", "free_energy_at_25_C_kJ_per_mol": {"ωB97M-V": -316.9, "PBE0-D3(BJ)": -318.3, "r²SCAN-D4": -312.2, "LC-ωPBE-D3(BJ)": -322.4, "ωB97M-V in C-PCM": -322.2}, "energy_without_thermal_terms_by_ωB97M-V_kJ_per_mol": -388.2, "centre": "Si2", "centre's_charge": 1.95, "centre's_neighbours": [{"atoms": "Si2–C7", "group": "CH₃(O), which leaves", "length_ang": 2.746, "bond_order": 0, "charge": -0.21}, {"atoms": "Si2–O1", "group": "OH", "length_ang": 1.625, "bond_order": 0.75, "charge": -0.89, "hydrogen_bonds_accepted": 1}, {"atoms": "Si2–O3", "group": "O(Si)", "length_ang": 1.612, "bond_order": 0.75, "charge": -1.01, "hydrogen_bonds_accepted": 0}, {"atoms": "Si2–O5", "group": "O(Si)", "length_ang": 1.611, "bond_order": 0.75, "charge": -1.01, "hydrogen_bonds_accepted": 0}, {"atoms": "Si2–O8", "group": "O(C)", "length_ang": 1.653, "bond_order": 0.67, "charge": -0.72, "hydrogen_bonds_accepted": 1}]}], "barrier": {"at_25_C_kJ_per_mol": {"ωB97M-V": 173.6, "PBE0-D3(BJ)": 147.7, "r²SCAN-D4": 110.2, "LC-ωPBE-D3(BJ)": 191.6, "ωB97M-V in C-PCM": 174.6}, "range_over_the_methods_kJ_per_mol": 81.4, "that_range_as_percent_of_ωB97M-V's_barrier": 47, "by_ωB97M-V_it_runs": "from the separate reactants to saddle 2", "its_parts_by_ωB97M-V_kJ_per_mol": {"energy_in_a_vacuum": 52.7, "the_continuum": 52.4, "zero_point_energy": 6.6, "thermal_enthalpy": -3.2, "minus_T_times_entropy": 65.0}, "the_same_rise_by_the_structures'_B3LYP-D4_kJ_per_mol": 136.5}, "rates": [{"celsius": 25, "barrier_by_ωB97M-V_kJ_per_mol": 173.6, "log10_of_the_rate_per_second_with_1_mol_per_L_of_etchant_with_its_parts_together": {"ωB97M-V": -17.6, "PBE0-D3(BJ)": -13.1, "r²SCAN-D4": -6.5, "LC-ωPBE-D3(BJ)": -20.8, "ωB97M-V in C-PCM": -17.8}}, {"celsius": 80, "barrier_by_ωB97M-V_kJ_per_mol": 185.6, "log10_of_the_rate_per_second_with_1_mol_per_L_of_etchant_with_its_parts_together": {"ωB97M-V": -14.6, "PBE0-D3(BJ)": -10.8, "r²SCAN-D4": -5.2, "LC-ωPBE-D3(BJ)": -17.3, "ωB97M-V in C-PCM": -14.7}}, {"celsius": 130, "barrier_by_ωB97M-V_kJ_per_mol": 196.6, "log10_of_the_rate_per_second_with_1_mol_per_L_of_etchant_with_its_parts_together": {"ωB97M-V": -12.5, "PBE0-D3(BJ)": -9.2, "r²SCAN-D4": -4.3, "LC-ωPBE-D3(BJ)": -14.9, "ωB97M-V in C-PCM": -12.7}}], "net_reaction": {"about": "That bond's reaction with the neutral reagent, between separate molecules in the continuum with no explicit water, each at 1 mol/L but for water, which is pure. The path's own products may differ from these, as by taking up water. Against eight measured equilibria, ωB97M-V's net reactions are 28 kJ/mol (109%) too favourable for the four in which HF replaces a borate's OH, and 6 (47%) off on average for the rest.", "smiles": "C[Si](O)(O[SiH3])O[SiH3] + O=S(=O)(O)OO >> CO[Si](O)(O[SiH3])O[SiH3] + O=S(=O)(O)O", "free_energy_at_25_C_kJ_per_mol": {"ωB97M-V": -344.4, "PBE0-D3(BJ)": -337.9, "r²SCAN-D4": -333.3, "LC-ωPBE-D3(BJ)": -347.1, "CCSD(T)": -352.1, "ωB97M-V in C-PCM": -345.1}, "energy_without_thermal_terms_by_ωB97M-V_kJ_per_mol": -354.2}, "other_saddles_or_held_points": {"about": "These are the structures' own B3LYP-D4 energies, with no thermal terms, above the reactants' complex. None is on the paths above.", "list": [{"between": ["the reactants' complex", "an adduct"], "is_a_saddle": true, "energy_kJ_per_mol": 88.4, "changing_bonds_ang": ["Si–O 1.97", "O–H 1.04", "O–H 1.17", "O–H 1.50", "O–H 1.25"]}, {"between": ["the reactants' complex", "an adduct"], "is_a_saddle": true, "energy_kJ_per_mol": 90.9, "changing_bonds_ang": ["Si–O 2.35"]}, {"between": ["the reactants' complex", "an adduct"], "is_a_saddle": true, "energy_kJ_per_mol": 126.7, "changing_bonds_ang": ["Si–O 2.21", "O–H 1.04", "O–H 1.52", "O–H 1.02"]}, {"between": ["the products' complex", "an adduct"], "is_a_saddle": true, "energy_kJ_per_mol": 139.5, "changing_bonds_ang": ["Si–C 2.01", "C–O 2.17", "O–O 1.78", "O–H 1.50", "O–H 1.04"]}]}, "starts_in_the_search": 7596, "doubts": ["Some of these results are doubtful; see the notes after them."], "series": ["Si–CH₃, with OH or OSiH₃ on the centre, in which what changes is the number of OSiH₃ groups on the centre", "Si(OSiH₃)₂(OH)–CH₃ with each etchant"], "structures_ang": {"the separate cluster": ["C -2.370 0.268 -0.592", "Si -0.568 0.614 -0.525", "O -0.275 1.961 -1.425", "O 0.326 -0.616 -1.134", "Si 1.053 -2.071 -0.889", "O -0.092 0.852 1.025", "Si 1.154 0.907 2.098", "H -2.609 -0.626 0.006", "H -2.947 1.116 -0.190", "H -2.694 0.088 -1.629", "H 0.640 2.259 -1.546", "H 2.512 -1.926 -1.109", "H 0.805 -2.539 0.496", "H 0.502 -3.053 -1.853", "H 1.724 2.275 2.136", "H 0.633 0.546 3.437", "H 2.209 -0.055 1.694"], "the reactants' complex": ["O -0.492 -0.531 -1.349", "Si -1.432 -1.425 -0.316", "O -1.937 -0.427 0.871", "Si -2.412 -0.067 2.401", "O -0.494 -2.599 0.319", "Si 0.399 -3.197 1.565", "C -2.858 -2.122 -1.239", "O 3.655 1.852 -1.023", "O 2.771 1.659 0.094", "S 2.573 0.041 0.417", "O 2.130 -0.565 -0.835", "O 3.851 -0.452 0.877", "O 1.538 0.154 1.432", "O -0.531 2.052 -1.351", "O 1.663 2.577 -2.716", "O -0.177 2.378 1.140", "H -0.601 1.037 -1.405", "H -3.212 -1.189 2.953", "H -1.231 0.156 3.265", "H -3.242 1.159 2.359", "H 1.841 -3.067 1.255", "H 0.082 -2.465 2.815", "H 0.059 -4.630 1.731", "H -3.437 -1.316 -1.718", "H -2.516 -2.815 -2.024", "H -3.529 -2.670 -0.558", "H 0.424 1.632 1.358", "H 0.490 -0.591 -1.213", "H 2.999 2.106 -1.730", "H 0.301 2.303 -1.866", "H 1.647 2.070 -3.546", "H 1.741 3.507 -2.988", "H 0.313 3.181 1.376", "H -0.374 2.260 -0.346"], "saddle 1": ["O -0.619 -0.586 -1.615", "Si -0.499 -1.075 0.050", "O -1.197 -0.054 1.123", "Si -1.349 1.311 2.014", "O -1.812 -2.124 -0.137", "Si -3.359 -2.131 0.402", "C 0.786 -2.325 0.527", "O 1.111 0.225 -0.013", "O 0.749 1.611 -0.227", "S 1.417 2.154 -1.638", "O 0.903 1.243 -2.664", "O 0.873 3.490 -1.678", "O 2.860 2.066 -1.487", "O -2.544 -1.276 -3.088", "O 4.163 2.321 0.953", "O 2.636 0.452 1.857", "H -1.409 -0.889 -2.223", "H -0.056 1.693 2.632", "H -1.854 2.424 1.177", "H -2.329 1.031 3.091", "H -3.416 -2.304 1.876", "H -4.057 -3.273 -0.237", "H -4.074 -0.878 0.048", "H 1.806 -1.947 0.668", "H 0.808 -3.106 -0.250", "H 0.456 -2.808 1.461", "H 3.764 2.377 0.056", "H -0.021 0.080 -2.071", "H -2.444 -0.932 -3.991", "H -2.596 -2.241 -3.187", "H 1.896 0.313 0.987", "H 4.005 3.189 1.358", "H 2.137 0.754 2.636", "H 3.262 1.215 1.588"], "intermediate 1": ["O 0.478 -2.271 -2.056", "Si 0.677 -0.800 -0.550", "O 0.920 0.294 -1.735", "Si 0.289 1.334 -2.832", "O -0.883 -1.190 -0.246", "Si -2.402 -0.708 0.136", "C 2.087 -1.833 0.065", "O 0.860 0.349 0.837", "O -0.177 1.361 0.781", "S 0.484 2.884 0.894", "O 1.410 3.028 -0.207", "O -0.740 3.653 0.800", "O 1.133 2.928 2.202", "O -1.826 -2.075 -3.412", "O 0.193 1.610 4.381", "O 0.499 -0.547 3.202", "H -0.377 -2.191 -2.566", "H -0.218 0.567 -3.999", "H -0.835 2.106 -2.254", "H 1.359 2.250 -3.288", "H -2.506 -0.383 1.578", "H -3.317 -1.835 -0.168", "H -2.796 0.469 -0.674", "H 2.623 -1.353 0.897", "H 2.804 -2.017 -0.750", "H 1.710 -2.809 0.407", "H 0.461 2.221 3.650", "H 1.187 -2.275 -2.719", "H -2.559 -2.526 -2.964", "H -2.127 -1.158 -3.514", "H 0.682 -0.241 2.235", "H -0.741 1.801 4.562", "H 0.348 0.349 3.773", "H 1.300 -0.993 3.530"], "saddle 2": ["O 0.685 -0.335 1.961", "Si 0.510 0.778 0.507", "O 1.227 -0.297 -0.554", "Si 2.797 -0.789 -0.813", "O 1.587 1.788 1.222", "Si 2.316 3.264 1.242", "C -0.124 2.086 -0.888", "O -1.153 0.724 0.543", "O -2.019 -0.298 1.664", "S -2.932 -1.266 0.840", "O -3.762 -1.894 1.854", "O -2.031 -2.256 0.181", "O -3.670 -0.499 -0.159", "O 0.219 -2.794 1.628", "O -2.533 0.006 -2.659", "O -0.709 -1.567 -1.925", "H 0.497 -1.355 1.871", "H 3.582 0.341 -1.362", "H 3.396 -1.240 0.464", "H 2.738 -1.902 -1.784", "H 1.315 4.320 1.521", "H 2.964 3.526 -0.066", "H 3.339 3.244 2.312", "H -0.814 1.707 -1.646", "H -0.495 3.018 -0.445", "H 0.867 2.246 -1.352", "H -3.097 -0.351 -3.364", "H 1.508 -0.216 2.463", "H -0.630 -2.767 1.124", "H 0.020 -3.265 2.453", "H -1.383 -0.891 -2.351", "H -1.219 -1.925 -1.118", "H -3.053 -0.088 -1.827", "H 0.056 -1.054 -1.538"], "the products' complex": ["O -0.861 0.516 -0.814", "Si -1.239 -0.499 0.398", "O -2.663 -0.175 1.080", "Si -3.768 0.864 1.730", "O -1.271 -1.995 -0.198", "Si -0.513 -3.414 -0.574", "C -0.084 -0.914 2.855", "O -0.045 -0.343 1.531", "O 2.098 -1.140 -1.615", "S 1.801 -0.436 -2.878", "O 0.220 -0.397 -3.005", "O 2.259 0.955 -2.837", "O 2.227 -1.168 -4.051", "O -0.298 2.979 -0.243", "O 2.335 0.122 0.622", "O 2.379 2.426 -0.516", "H -0.681 1.496 -0.622", "H -4.987 0.087 2.044", "H -3.213 1.464 2.966", "H -4.079 1.931 0.750", "H -1.409 -4.522 -0.170", "H 0.768 -3.508 0.161", "H -0.276 -3.468 -2.033", "H 0.809 -0.570 3.390", "H -0.079 -2.013 2.797", "H -0.985 -0.574 3.386", "H 2.311 -0.407 -0.251", "H -0.204 -0.005 -2.176", "H -0.609 3.625 -0.896", "H 0.684 2.962 -0.333", "H 3.145 3.016 -0.441", "H 2.397 1.098 0.323", "H 1.417 -0.017 1.037", "H 2.413 2.026 -1.419"]}, "notes_on_the_results": {"doubts": ["The structures' own method gives a barrier 37 kJ/mol lower, so ωB97M-V's own saddle may lie elsewhere."]}, "run_times": ["search by a learned potential (OrbMol-v2) plus a model of solvation (34 atoms): 1,513 s on 32 vCPUs (AMD EPYC).", "convergence of saddles, with the descents to their ends, by B3LYP-D4 in C-PCM water, in PySCF, 10 runs (34 atoms): 108 to 1,991 s each on 16 vCPUs (AMD EPYC, Intel Xeon).", "relaxation of the lowest candidates by B3LYP-D4 in C-PCM water, in PySCF, 4 runs (34 atoms): 579 to 1,219 s each on 16 vCPUs (AMD EPYC).", "vibrations by B3LYP-D4 in C-PCM water, in PySCF, 5 runs (34 atoms): 1,228 to 2,751 s each on 32 vCPUs (AMD EPYC, Intel Xeon).", "def2-TZVPD single points in PySCF, in four functionals in SMD water, and in ωB97M-V also in C-PCM and a vacuum, 8 runs (34 atoms): 1,150 to 1,732 s each on 8 vCPUs (AMD EPYC, Intel Xeon).", "search by a learned potential (OrbMol-v2) plus a model of solvation, 3 runs (17 to 18 atoms): 177 to 750 s each on 16 vCPUs (AMD EPYC, Intel Xeon).", "relaxation of the lowest candidates by B3LYP-D4 in C-PCM water, in PySCF, 3 runs (17 to 18 atoms): 146 to 211 s each on 8 vCPUs (AMD EPYC).", "vibrations by B3LYP-D4 in C-PCM water, in PySCF, 3 runs (17 to 18 atoms): 178 to 281 s each on 16 vCPUs (AMD EPYC, Intel Xeon).", "search by a learned potential (OrbMol-v2) plus a model of solvation, 2 runs (7 to 8 atoms): 141 to 193 s each on 4 vCPUs (AMD EPYC).", "relaxation of the lowest candidates by B3LYP-D4 in C-PCM water, in PySCF, 2 runs (7 to 8 atoms): 51 to 68 s each on 4 vCPUs (AMD EPYC).", "vibrations by B3LYP-D4 in C-PCM water, in PySCF, 2 runs (7 to 8 atoms): 86 to 151 s each on 4 vCPUs (AMD EPYC).", "def2-TZVPD single points in PySCF, in four functionals in SMD water, and in ωB97M-V also in C-PCM and a vacuum, 5 runs (7 to 18 atoms): 83 to 347 s each on 4 vCPUs (AMD EPYC, Intel Xeon)."]}